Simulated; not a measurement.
{"material": "amorphous Ti₇₁Zr₂₉ oxide", "nominal_atomic_percent": {"O": 66.67, "Ti": 23.67, "Zr": 9.67}, "how_its_cells_were_made": "The learned potential PET-MAD-S 1.6 cooled 6 melts of about 102 atoms (starting temperature 3300 to 3800 K) at 72 to 84 K/ps, with its pressure corrected to DFT's, to 45% of their starting temperature, and then to 300 K in a few ps. VASP, in r²SCAN+rVV10 without spin, then relaxed each glass's atoms and volume at 0 K. Springs kept the hot anions from pairing. So fast a quench leaves more disorder than a real glass has, and the composition may really crystallise or unmix.", "cells": 6, "density": {"method": "The volume that VASP's r²SCAN+rVV10 gave after the learned potential's quench.", "known_error": "It was 4% from the measured density (root mean square) in 45 oxide glasses and dense films.", "g_per_cm3": 4.43}, "thermal_conductivity": {"method": "Calculated by the harmonic theory of Allen and Feldman, in r²SCAN+rVV10 without spin, by our plane-wave PAW DFT code. That relaxed each cell's atoms again at its volume, to 0.003 eV/Å, and found its force constants by perturbation theory, at 500 eV and Γ. They were interpolated to 4×4×4 wavevectors, with the long-ranged forces of the Born charges. A mode's diffusivity sums its couplings to the others by the heat flux, and we gave that sum's delta function a Gaussian's standard deviation of 1.2 meV, which is four spacings of the lower half of the modes. The modes have Bose–Einstein statistics, and the structure is frozen at every temperature. Anharmonicity, the long free paths of sound waves, any electrons' heat and a film's interfaces are left out.", "known_error": "It usually reads low, and it failed its check on films. For about 55 bulk oxide glasses at room temperature, it gave a median 0.8 of the measured value, and 0.65 to 1.1 for eight in ten. About a quarter of those were measured as diffusivities, which we multiplied by our own heat capacities. For 19 oxide and nitride films the median was 0.8 too, but that range was 0.5 to 1.6, and it predicted the changes between one laboratory's films no better than assuming none. In–Zn and In–Ga–Zn oxides read 0.45 to 0.75, and no oxide of Hf or Zr could be checked. Other temperatures are nearly unchecked, and the cold values can be much lower still, as Si₃N₄'s was at 100 K.", "numerical_tests": "In tests on three to fourteen oxide cells each, other k-points, a higher cutoff or HSE06 moved the value at 300 K by under 2%. Twice the atoms moved Al₂O₃'s by 2%, and SiO₂'s by −1 ± 8%. VASP's force constants, with our own sum, agreed within 3% in two cells.", "at_300_k_w_per_m_k": 1.11, "its_standard_error_over_the_cells": 0.02, "by_cell_at_300_k_w_per_m_k": {"1": 1.03, "2": 1.07, "3": 1.11, "4": 1.18, "5": 1.12, "6": 1.17}, "thermal_diffusivity_at_300_k_mm2_per_s": 0.424, "by_temperature_w_per_m_k": {"100 K": 0.492, "150 K": 0.727, "200 K": 0.901, "250 K": 1.03, "300 K": 1.11, "400 K": 1.23, "500 K": 1.29, "600 K": 1.33}}, "minimum_thermal_conductivity": {"method": "Cahill and Pohl's formula, for comparison, with the speeds of sound from Voigt's averages of VASP's r²SCAN+rVV10 elastic constants. For those a learned potential proposed how the ions follow a strain.", "known_error": "For about 75 oxides and nitrides, the value at 300 K was a median 1.0 times the measured one, and 0.7 to 1.6 for eight in ten. Such cells' Young's moduli average about a fifth under the measured ones, so the speeds are probably a tenth low.", "longitudinal_and_transverse_speeds_km_per_s": [6.46, 3.34], "at_300_k_w_per_m_k": 1.2, "at_high_temperature_w_per_m_k": 1.4}, "thermodynamics": {"method": "Our harmonic sums over the same r²SCAN+rVV10 modes of our DFT code, at constant volume.", "known_error": "They weren't checked against measurements. They leave out anharmonicity, expansion, the glass transition and the configurational entropy.", "heat_capacity_j_per_g_k": {"100 K": 0.211, "150 K": 0.346, "200 K": 0.453, "250 K": 0.534, "300 K": 0.593, "400 K": 0.67, "500 K": 0.713, "600 K": 0.74}, "vibrational_entropy_at_300_k_j_per_k_and_mole_of_atoms": 17.3, "zero_point_energy_mev_per_atom": 73.3}, "vibrations": {"method": "Our sums over the same harmonic r²SCAN+rVV10 modes and Allen–Feldman diffusivities of our DFT code, with the cells pooled. A participation ratio is 1 where all atoms share a mode's energy equally.", "known_error": "They weren't checked against measurements. In four cells of various glasses, VASP's wavenumbers agreed within about 5 cm⁻¹ (root mean square). So small a cell describes the lowest band poorly, and overstates a localised mode's participation ratio.", "columns": ["per cent of the modes", "their mean diffusivity in mm²/s", "per cent of the conductivity at 300 K", "their mean participation ratio at Γ", "per cent of the infrared intensity at Γ, by the Born charges of every cell"], "by_wavenumber_per_cm": {"0 to 50": [0.8, 1.407, 3.7, 0.19, 0.1], "50 to 100": [4.2, 0.718, 9.6, 0.3, 0.8], "100 to 150": [7.1, 0.548, 12.1, 0.34, 1.8], "150 to 200": [8.5, 0.475, 12.3, 0.4, 3.5], "200 to 250": [8.8, 0.44, 11.4, 0.45, 6.5], "250 to 300": [9.0, 0.415, 10.4, 0.47, 9.3], "300 to 350": [8.5, 0.388, 8.8, 0.48, 10.6], "350 to 400": [7.9, 0.37, 7.3, 0.46, 10.9], "400 to 450": [7.7, 0.344, 6.1, 0.44, 11.0], "450 to 500": [7.2, 0.322, 4.9, 0.41, 11.5], "500 to 550": [6.6, 0.31, 4.0, 0.39, 9.4], "550 to 600": [5.8, 0.289, 3.0, 0.35, 8.2], "600 to 650": [4.7, 0.284, 2.1, 0.33, 5.7], "650 to 700": [3.0, 0.267, 1.2, 0.31, 2.9], "700 to 750": [2.9, 0.31, 1.1, 0.3, 2.3], "750 to 800": [2.8, 0.317, 1.0, 0.26, 2.3], "800 to 850": [2.4, 0.277, 0.7, 0.2, 1.3], "850 to 900": [1.6, 0.231, 0.3, 0.11, 1.4], "900 to 950": [0.4, 0.251, 0.1, 0.07, 0.5]}}, "dielectric_response": {"method": "Perturbation theory in r²SCAN+rVV10 by our DFT code, on a shifted 2×2×2 mesh, with the ions' part from the harmonic modes at Γ. One soft mode can dominate that part in a cell, so these are medians over every cell.", "known_error": "These weren't themselves checked against measurements. In 356 oxide cells both constants were a median 2% above those of a method in VASP, whose static constant erred by about 25% against measured oxides. That one was 1.6 to 1.8 times too high for five of nine films with much La or Zr, and only 0.4 to 0.6 of the four highest measured constants, those of Nb₂O₅, SrTa₂O₆, LaLuO₃ and a bismuth borate.", "electronic_dielectric_constant": 5.3, "static_dielectric_constant": 27.9, "mean_born_charges_e": {"O": -2.6, "Ti": 5.09, "Zr": 5.47}}, "run_times": ["r²SCAN+rVV10 relaxation, perturbation theory with a field and Allen–Feldman sums in our DFT code, 6 runs (99 to 102 atoms): 523 to 699 s each on 16 vCPUs (AMD EPYC)."]}